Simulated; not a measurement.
{"formula": "Na3Sr2F7", "space_group": "I4/mmm", "property": "refractive index and optical absorption", "method": {"name": "r²SCAN by independent particles, moved to HSE06's gap, without excitons, local fields, phonons or spin–orbit coupling", "program": "dft", "known_error": "In our tests on 54 crystals with direct gaps over 1.2 eV, it missed the refractive index measured below the gap by 3% on average, while Abbe numbers were about a quarter too high, and absorption near the edge was often only half the measured."}, "notes": ["The onsets rest on HSE06's gap, which is too narrow in such halides, and leave out excitons, which lower a real edge and so take back part of that error. In our tests on five, that gap lay from 1.5 eV under the measured edge of absorption to 0.3 above it.", "The remaining notes are on the crystal's structure and ground state.", "The gap of a halide in r²SCAN is typically 25 to 35% too narrow, by our tests."], "values": {"refractive_index_at_long_wavelengths": 1.34, "electronic_permittivity": 1.79, "refractive_index_at_589_nm": 1.34, "refractive_index_at_589_nm_by_polarisation": {"across c": 1.35, "along c": 1.34}, "birefringence_at_long_wavelengths": 0.003, "birefringence_at_589_nm": 0.003, "abbe_number": 72, "onset_of_direct_absorption_at_1_per_μm_eV": 6.29, "onset_above_band_gap_eV": 0.28, "onset_of_direct_absorption_at_10_per_μm_eV": 7.68, "direct_absorption_at_589_nm_per_μm": 0, "efficiency_of_an_ideal_solar_cell_0.5_μm_thick_by_direct_absorption_percent": 0.0}, "structure": {"cell": {"a": 4.691, "c": 21.413}, "sites": [["Na", "2a", 0, 0, 0], ["Na", "4e", 0, 0, 0.1848], ["Sr", "4e", 0, 0, 0.3894], ["F", "2b", 0, 0, 0.5], ["F", "4e", 0, 0, 0.282], ["F", "8g", 0, 0.5, 0.1064]], "relaxed_in": "r²SCAN", "starting_structure": "a guess, made by putting other elements into a known structure and scaling its cell"}, "ground_state": {"method": "r²SCAN", "program": "dft", "energy_above_hull_meV_per_atom": 349, "magnetic_order": "none"}, "notes_on_the_results": {"notes": ["Every transition is moved up by 1.16 eV, which makes the least direct gap 6.06 eV, as in HSE06. The band gap in HSE06 is 6.01 eV, and without phonons nothing is absorbed between the two.", "The transition across r²SCAN's least direct gap, at Γ, is weak: its Kane energy 2|p|²/m is 0.29 eV, as a mean over polarisations (0.44 across c and 0.00 along c). That is summed over the 2 transitions within about 0.03 eV of the lowest. The first transition at that point whose mean Kane energy is 1 eV or more lies 0.85 eV higher.", "Some polarisation reaches 1 per μm at 6.23 eV, and each has done so by 6.29 eV. But they don't all reach it at once until 6.90 eV. By axis, it is first reached at 6.23 eV across c and 6.29 eV along c.", "Up to 13 eV, the mean ε₂, smoothed by 0.1 eV, has peaks of 0.61 at 9.2 eV and 2.1 at 12.6 eV."]}, "run_times": {"this_property": ["HSE06 single point with band energies (12 atoms, 25 k-points, bands at 4 k-points): 14 s on 16 vCPUs (Intel Xeon).", "r²SCAN single point with independent-particle optics (12 atoms, 72 k-points, 104 bands, k·p interpolation between the k-points): 66 s on 4 vCPUs (Intel Xeon).", "r²SCAN single point with independent-particle optics (12 atoms, 72 k-points, 1 k-point for the optics, 38 empty bands): 17 s on 4 vCPUs (Intel Xeon).", "Together these used 9.3 vCPU-minutes."]}}